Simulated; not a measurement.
{"material": "amorphous Ta₄₉Zr₂₉Hf₂₂ oxide", "family": "amorphous high-κ oxides", "design": {"base": "Ta", "second": "Zr", "second_percent": 29, "third": "Hf", "third_percent": 22, "fourth": null, "fourth_percent": 0, "nitrogen": 0}, "nominal_atomic_percent": {"Hf": 6.78, "O": 69.18, "Ta": 15.1, "Zr": 8.94}, "method": "One cell of this glass, which learned potentials quenched from the melt and DFT then relaxed. One cell's values scatter about the glass's. Springs kept the hot anions from pairing. So fast a quench leaves more disorder than a real glass has, and the composition may really crystallise or unmix. VASP then calculated the cells in r²SCAN+rVV10 at one k-point, without spin. A cell counts as relaxed if no force is over 0.15 eV/Å. A learned potential proposes how the ions follow a strain or a field, and directions in which it slides are pinned. That can leave one cell's modulus a fifth too high. The moduli are Voigt's averages, an upper bound. Neighbours are counted within 1.32 times the cation's usual distance to its three nearest anions, and their means are over the cations. The mean bond length averages each kind of bond's median. The formation energy is from the elements' crystals and molecules, whose runs had their own cutoff and k-meshes, with no correction. The electrons' responses are plain r²SCAN's. The spectrum is of independent electrons on a finer mesh, with the empty bands raised by HSE06's shift. Tauc's line is fitted where α is 30,000 to 200,000 per cm, and no gap is given where it ends well below the cells' lowest transitions. The index is at 633 nm, from ε∞ in a finite field, with that spectrum's dispersion.", "check_against_measurements": {"summary": "Against measurements on dense films and bulk glasses of oxides and oxynitrides, this method's mean error, and its root-mean-square error in a change, were: density 1% low and 5% (45 cases); Young's modulus 18% low and 21% (29 cases); index 1% high and 3% (34 cases); dielectric constant κ 3% low and 37% (76 cases); Tauc gap 13% low and 23% (31 cases, and 1 with no value). Over amorphous materials of all sorts, they were 1% high and 2% for 50 bond lengths, and 1% high and 13% for 53 coordination numbers. No formation energy or thermal conductivity was compared.", "properties": {"density": {"bar": "met", "least_change_taken_as_resolved": "12%"}, "Young's modulus": {"bar": "missed, with an error in a change of 21% (23% among films), against a bar of 11% and 64% for predicting no change", "least_change_taken_as_resolved": "26%"}, "refractive index": {"bar": "missed, with an error in a change of 4.1% among films, against a bar of 3.5% and 19% for predicting no change", "least_change_taken_as_resolved": "7%"}, "dielectric constant κ": {"bar": "missed, with an error in a change of 37% (45% among films), against a bar of 15% and 90% for predicting no change", "least_change_taken_as_resolved": "57%"}, "Tauc gap": {"bar": "missed, with an error in a change of 23%, against a bar of 9% and 39% for predicting no change", "least_change_taken_as_resolved": "26%"}, "mean bond length": {"bar": "missed, with an error in a change of 2.7% among films, against a bar of 2% and 22% for predicting no change", "least_change_taken_as_resolved": "4%"}, "mean coordination number": {"bar": "missed, with an error in a change of 13% (15% among films), against a bar of 10% and 69% for predicting no change", "least_change_taken_as_resolved": "17%"}}}, "atoms_in_the_cell": {"Hf": 6, "O": 70, "Ta": 16, "Zr": 9}, "density_g_per_cm3": 7.614, "youngs_modulus_gpa": 115.245, "mean_coordination": 6.161, "mean_bond_length_angstrom": 2.047, "formation_energy_ev_per_atom": -3.323, "bulk_modulus_gpa": 87.108, "shear_modulus_gpa": 45.035, "failures": [], "structure_from_the_learned_potential": {"cubic_cell_side_angstrom": 10.929, "positions_angstrom": {"Hf": [[1.422, 6.796, 2.169], [10.446, 0.675, 3.078], [6.932, 8.813, 10.142], [4.498, 5.016, 7.594], [3.234, 1.027, 3.481], [9.301, 1.283, 6.16]], "O": [[10.287, 0.388, 7.825], [8.944, 2.928, 7.329], [4.308, 4.517, 1.008], [3.031, 6.615, 3.459], [8.468, 8.946, 3.844], [4.208, 10.373, 2.511], [8.204, 6.529, 5.467], [3.267, 5.691, 6.165], [5.81, 6.572, 1.188], [2.613, 9.929, 10.819], [7.093, 4.543, 10.313], [9.56, 8.024, 7.377], [0.123, 4.572, 5.545], [10.878, 10.058, 4.235], [9.106, 4.396, 1.108], [4.187, 0.266, 7.182], [8.28, 3.863, 4.343], [10.697, 7.427, 3.468], [8.897, 10.186, 5.961], [6.856, 4.479, 2.34], [6.747, 1.864, 1.739], [4.832, 1.361, 4.668], [7.449, 10.617, 0.285], [4.35, 3.245, 6.687], [7.148, 1.135, 5.966], [7.152, 8.341, 8.055], [3.134, 6.245, 9.073], [1.959, 3.032, 0.813], [8.901, 9.618, 9.52], [5.743, 7.027, 9.666], [1.789, 10.662, 8.197], [6.081, 9.638, 5.797], [8.595, 1.031, 3.974], [5.672, 9.949, 8.937], [1.413, 0.434, 2.198], [6.278, 2.284, 8.124], [8.26, 1.91, 9.76], [0.789, 2.633, 7.574], [4.391, 4.239, 9.488], [5.477, 9.26, 0.648], [0.764, 9.021, 6.557], [0.481, 4.535, 9.471], [5.604, 5.352, 4.721], [8.184, 6.519, 2.692], [10.734, 2.189, 10.273], [10.025, 10.114, 1.633], [10.539, 2.788, 2.67], [0.709, 6.152, 7.61], [6.551, 4.791, 7.586], [4.918, 0.951, 10.589], [10.811, 1.859, 4.958], [9.241, 1.402, 1.371], [3.573, 8.933, 8.115], [8.252, 7.445, 0.344], [0.839, 4.912, 2.731], [2.36, 2.789, 4.041], [3.252, 7.072, 0.738], [1.018, 5.843, 0.378], [8.902, 5.208, 8.351], [6.623, 10.477, 2.951], [5.478, 6.939, 6.822], [0.102, 10.678, 10.233], [0.634, 8.156, 9.36], [5.369, 7.802, 3.698], [2.417, 10.928, 5.087], [2.206, 8.779, 2.308], [2.685, 1.674, 9.51], [0.201, 8.073, 1.017], [3.665, 8.497, 5.714], [4.243, 1.786, 1.885]], "Ta": [[7.493, 5.659, 0.891], [5.67, 0.348, 1.398], [0.696, 3.555, 4.103], [7.588, 3.437, 8.704], [9.133, 0.526, 10.671], [0.877, 1.392, 8.928], [10.444, 9.336, 8.383], [5.277, 1.65, 6.46], [1.291, 6.346, 9.349], [7.376, 10.423, 4.612], [4.479, 5.942, 10.723], [4.197, 6.748, 4.898], [2.485, 9.811, 6.525], [7.36, 5.444, 4.083], [1.159, 9.809, 1.048], [5.365, 8.81, 7.333]], "Zr": [[10.644, 4.378, 7.516], [3.783, 2.794, 0.153], [10.093, 8.576, 5.182], [3.736, 10.72, 9.352], [9.352, 8.181, 2.09], [8.248, 2.904, 2.447], [0.254, 3.921, 0.653], [4.349, 8.336, 2.095], [7.701, 6.536, 7.392]]}}, "structure_relaxed_by_dft": {"cubic_cell_side_angstrom": 10.881, "positions_angstrom": {"Hf": [[1.39, 6.774, 2.173], [10.407, 0.685, 3.068], [6.923, 8.794, 10.08], [4.473, 4.961, 7.525], [3.227, 1.02, 3.46], [9.257, 1.271, 6.147]], "O": [[10.228, 0.404, 7.82], [8.912, 2.913, 7.31], [4.329, 4.507, 0.993], [3.07, 6.614, 3.383], [8.412, 8.887, 3.84], [4.202, 10.292, 2.524], [8.151, 6.532, 5.464], [3.215, 5.646, 6.118], [5.765, 6.584, 1.186], [2.628, 9.9, 10.792], [7.027, 4.515, 10.28], [9.519, 7.961, 7.372], [0.103, 4.596, 5.534], [10.802, 9.987, 4.194], [9.045, 4.388, 1.103], [4.152, 0.216, 7.122], [8.237, 3.879, 4.358], [10.644, 7.375, 3.454], [8.855, 10.131, 5.944], [6.801, 4.483, 2.347], [6.71, 1.849, 1.761], [4.86, 1.319, 4.611], [7.411, 10.578, 0.286], [4.3, 3.182, 6.645], [7.137, 1.125, 5.952], [7.125, 8.35, 7.997], [3.158, 6.201, 8.993], [1.961, 3.036, 0.793], [8.87, 9.587, 9.49], [5.803, 6.953, 9.596], [1.763, 10.605, 8.167], [6.036, 9.621, 5.742], [8.546, 1.044, 3.955], [5.647, 9.922, 8.889], [1.414, 0.451, 2.197], [6.243, 2.25, 8.074], [8.201, 1.916, 9.749], [0.803, 2.634, 7.506], [4.376, 4.194, 9.416], [5.425, 9.222, 0.599], [0.721, 9.001, 6.534], [0.542, 4.5, 9.427], [5.553, 5.256, 4.77], [8.152, 6.498, 2.673], [10.668, 2.186, 10.217], [9.96, 10.1, 1.608], [10.49, 2.805, 2.678], [0.7, 6.159, 7.605], [6.521, 4.759, 7.535], [4.923, 0.966, 10.516], [10.768, 1.843, 4.942], [9.206, 1.43, 1.38], [3.543, 8.869, 8.083], [8.211, 7.433, 0.334], [0.868, 4.891, 2.742], [2.369, 2.772, 4.044], [3.224, 7.04, 0.667], [0.942, 5.839, 0.392], [8.852, 5.176, 8.369], [6.624, 10.378, 2.883], [5.436, 6.914, 6.787], [0.125, 10.643, 10.206], [0.653, 8.144, 9.347], [5.433, 7.689, 3.692], [2.389, 0.004, 5.053], [2.202, 8.736, 2.293], [2.69, 1.672, 9.452], [0.183, 8.058, 1.014], [3.63, 8.453, 5.664], [4.213, 1.76, 1.862]], "Ta": [[7.451, 5.646, 0.89], [5.632, 0.331, 1.387], [0.702, 3.546, 4.123], [7.547, 3.414, 8.675], [9.106, 0.525, 10.642], [0.878, 1.406, 8.877], [10.421, 9.297, 8.345], [5.261, 1.609, 6.421], [1.318, 6.328, 9.34], [7.349, 10.385, 4.565], [4.48, 5.912, 10.635], [4.185, 6.699, 4.877], [2.462, 9.765, 6.489], [7.29, 5.446, 4.081], [1.152, 9.775, 1.044], [5.333, 8.797, 7.285]], "Zr": [[10.602, 4.376, 7.504], [3.789, 2.786, 0.129], [10.02, 8.499, 5.177], [3.722, 10.663, 9.318], [9.288, 8.161, 2.076], [8.194, 2.897, 2.469], [0.243, 3.898, 0.662], [4.358, 8.252, 2.086], [7.654, 6.516, 7.397]]}}, "run_times": ["melt and quench on the learned potential PET-MAD-S 1.6 (with VASP's single points, to correct its pressure), 6 runs (97 to 104 atoms): 4,210 to 5,833 s each on 4 vCPUs (Intel Xeon).", "r²SCAN+rVV10 relaxation in VASP, 6 runs (97 to 104 atoms): 394 to 1,494 s each on 16 vCPUs (AMD EPYC, Intel Xeon).", "r²SCAN response to a field in VASP, 4 runs (97 to 104 atoms): 1,413 to 1,830 s each on 16 vCPUs (AMD EPYC, Intel Xeon).", "r²SCAN+rVV10 force constants in VASP, 4 runs (97 to 104 atoms): 491 to 593 s each on 16 vCPUs (AMD EPYC).", "r²SCAN+rVV10 elastic constants in VASP, 6 runs (97 to 104 atoms): 742 to 1,166 s each on 16 vCPUs (AMD EPYC, Intel Xeon).", "HSE06 levels in VASP, 4 runs (97 to 104 atoms): 199 to 462 s each on 16 vCPUs (AMD EPYC, Intel Xeon).", "r²SCAN optical spectrum in VASP, 4 runs (97 to 104 atoms): 462 to 603 s each on 16 vCPUs (AMD EPYC, Intel Xeon)."]}